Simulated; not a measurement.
{"formula": "C4H4N4O2", "space_group": "P2_1/c", "property": "orbital make-up of the electronic states", "method": {"name": "r²SCAN+rVV10, with Löwdin's projections of the states", "program": "our DFT code", "known_error": "In our tests on 61 crystals, our DFT code and VASP agreed within 0.05 eV on a centre and 1 point on a share nine times in ten, but another choice of orbitals often changes a share by 10 to 60% of itself, and typically moves a centre by 0.1 eV, or by 0.3 for an early metal's d and 0.7 for a metal's p."}, "notes": ["Our DFT code projects the states on free atoms' orbitals, made orthogonal by Löwdin's method, and our own script averages over energy, so counts and shares are approximate.", "A shell's centre is the mean energy of the middle 80% of its filled states, over all its element's atoms, and its marks are the means around their 10% and 90% points. Its count includes its share of the bonds, so a formally empty shell has one too.", "Energies are from the valence-band top, and states are counted down to −12 eV. A shell may have gaps between its marks, so its centre is a mean and needn't be a level. Weight in a distant band can pull a mark far out, and the centre too.", "The shares of the highest filled and the lowest empty state are means over any states that are degenerate with them. Those within 0.3 eV can differ, since a flatter band nearby can outweigh that state.", "The rest of the states lies in shells that aren't named, such as most elements' outer s, or in no orbital, as between the atoms.", "The remaining notes are on the crystal's structure and ground state.", "In a crystal of molecules, the gap in r²SCAN+rVV10 was typically 35 to 45% narrower than by G₀W₀ in our tests."], "caution": "Some of these results are doubtful; see the notes after them.", "structure": {"cell": {"a": 4.957, "b": 17.406, "c": 6.51, "beta": 101.69}, "sites": [["C", "4e", 0.0997, 0.0056, 0.2916], ["C", "4e", 0.1214, 0.6421, 0.3178], ["C", "4e", 0.1415, 0.1363, 0.3077], ["C", "4e", 0.2673, 0.5745, 0.3811], ["H", "4e", 0.1129, 0.6112, 0.8026], ["H", "4e", 0.2599, 0.1872, 0.364], ["H", "4e", 0.4089, 0.5644, 0.9397], ["H", "4e", 0.4726, 0.5763, 0.4786], ["O", "4e", 0.0919, 0.7273, 0.8233], ["O", "4e", 0.4705, 0.7186, 0.4875], ["N", "4e", 0.1592, 0.5065, 0.3271], ["N", "4e", 0.217, 0.5619, 0.8436], ["N", "4e", 0.2358, 0.7154, 0.3798], ["N", "4e", 0.2521, 0.0688, 0.3632]], "relaxed_in": "r²SCAN+rVV10", "starting_structure": "a measured one from the Crystallography Open Database"}, "values": {"filled_shells": {"C 2p": {"electrons_per_atom": 2.5, "centre_eV": -5.71, "lower_mark_eV": -10.3, "upper_mark_eV": -1.6}, "H 1s": {"electrons_per_atom": 0.6, "centre_eV": -6.61, "lower_mark_eV": -10.1, "upper_mark_eV": -3.7}, "O 2p": {"electrons_per_atom": 4.4, "centre_eV": -3.28, "lower_mark_eV": -8.1, "upper_mark_eV": -1.1}, "N 2p": {"electrons_per_atom": 3.3, "centre_eV": -4.69, "lower_mark_eV": -9.1, "upper_mark_eV": -0.4}}, "shares_within_0.3_eV_of_the_valence_band_top_percent": {"N 2p": 64, "C 2p": 22, "O 2p": 8, "H 1s": 1, "the rest": 4}, "shares_within_0.3_eV_of_the_conduction_band_bottom_percent": {"O 2p": 40, "N 2p": 33, "C 2p": 24, "the rest": 3}, "shares_of_the_highest_filled_state_percent": {"N 2p": 64, "C 2p": 24, "O 2p": 10, "the rest": 1}, "shares_of_the_lowest_empty_state_percent": {"O 2p": 40, "N 2p": 32, "C 2p": 24, "the rest": 4}}, "ground_state": {"method": "r²SCAN+rVV10", "program": "our DFT code", "energy_above_hull_meV_per_atom": 386, "magnetic_order": "none"}, "notes_on_the_results": {"notes": ["What a shell has below the lowest energy that is counted, as in the 2s bands of N, O and F, is left out, so its count can be short. That limit may run through a band here, so the marks and centres of C 2p and H 1s may depend on it.", "The remaining notes are on the crystal's structure and ground state.", "Its volume ends 8% smaller than in the measured structure from which it began. The calculation leaves out thermal and zero-point expansion.", "Another structure of this formula, one from the Materials Project in space group Pnma, made of separate C₂H₂ON₂ molecules, lies 129 meV per atom below the crystal."]}, "run_times": {"this_property": ["Our DFT code, r²SCAN+rVV10 single point with density of states (56 atoms, 60 k-points, 432-point k-mesh for the density of states): 3.5 min on 16 vCPUs (Intel Xeon)."]}}